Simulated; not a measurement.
{"formula": "Nb2Si2O8(SO4)", "space_group": "Cc", "property": "electric field gradients and quadrupole couplings", "method": {"name": "r²SCAN", "program": "dft", "known_error": "In our tests on 74 crystals, 83 quadrupole couplings of various elements lay typically 10% from the measured ones, and within 25% four times in five, though small ones can be far off."}, "notes": ["The gradients are for atoms at rest. Vzz is the tensor's principal value of largest size. A coupling is the size of eQVzz/h, for the isotope's tabulated quadrupole moment Q (Stone, IAEA, INDC(NDS)-0833, 2021). A site's number counts its element's sites in the structure's order.", "The remaining notes are on the crystal's structure and ground state.", "In a wide-gap oxide of Ti, V, Nb, Ta, Mo or W, the gap in r²SCAN is typically 0 to 15% below the measured edge of absorption, by our tests."], "values": {"sites": {"Nb1": {"Vzz_1e21_V_per_m2": -16.6, "asymmetry": 0.33, "Vzz_axis": "towards a neighbouring O", "isotope": "93Nb", "quadrupole_coupling_size_MHz": 128, "highest_NQR_line_MHz": 21.2}, "Nb2": {"Vzz_1e21_V_per_m2": 22.2, "asymmetry": 0.1, "Vzz_axis": "towards a neighbouring O", "isotope": "93Nb", "quadrupole_coupling_size_MHz": 172, "highest_NQR_line_MHz": 28.6}, "Si1": {"Vzz_1e21_V_per_m2": -1.77, "asymmetry": 0.45}, "Si2": {"Vzz_1e21_V_per_m2": 0.66, "asymmetry": 0.27}, "S": {"Vzz_1e21_V_per_m2": -1.79, "asymmetry": 0.63, "isotope": "33S", "quadrupole_coupling_size_MHz": 3.01, "highest_NQR_line_MHz": 1.6}, "O1": {"Vzz_1e21_V_per_m2": 5.69, "asymmetry": 0.24, "isotope": "17O", "quadrupole_coupling_size_MHz": 3.52, "highest_NQR_line_MHz": 1.04}, "O2": {"Vzz_1e21_V_per_m2": 5.52, "asymmetry": 0.26, "isotope": "17O", "quadrupole_coupling_size_MHz": 3.42, "highest_NQR_line_MHz": 1.01}, "O3": {"Vzz_1e21_V_per_m2": 14.9, "asymmetry": 0.04, "isotope": "17O", "quadrupole_coupling_size_MHz": 9.25, "highest_NQR_line_MHz": 2.77}, "O4": {"Vzz_1e21_V_per_m2": 5.63, "asymmetry": 0.05, "isotope": "17O", "quadrupole_coupling_size_MHz": 3.49, "highest_NQR_line_MHz": 1.05}, "O5": {"Vzz_1e21_V_per_m2": 5.61, "asymmetry": 0.67, "isotope": "17O", "quadrupole_coupling_size_MHz": 3.47, "highest_NQR_line_MHz": 0.97}, "O6": {"Vzz_1e21_V_per_m2": 5.16, "asymmetry": 0.63, "isotope": "17O", "quadrupole_coupling_size_MHz": 3.19, "highest_NQR_line_MHz": 0.898}, "O7": {"Vzz_1e21_V_per_m2": 4.94, "asymmetry": 0.7, "isotope": "17O", "quadrupole_coupling_size_MHz": 3.06, "highest_NQR_line_MHz": 0.851}, "O8": {"Vzz_1e21_V_per_m2": 4.88, "asymmetry": 0.65, "isotope": "17O", "quadrupole_coupling_size_MHz": 3.02, "highest_NQR_line_MHz": 0.847}, "O9": {"Vzz_1e21_V_per_m2": 5.57, "asymmetry": 0.19, "isotope": "17O", "quadrupole_coupling_size_MHz": 3.45, "highest_NQR_line_MHz": 1.03}, "O10": {"Vzz_1e21_V_per_m2": 14.7, "asymmetry": 0.1, "isotope": "17O", "quadrupole_coupling_size_MHz": 9.09, "highest_NQR_line_MHz": 2.72}, "O11": {"Vzz_1e21_V_per_m2": 14.4, "asymmetry": 0.05, "isotope": "17O", "quadrupole_coupling_size_MHz": 8.93, "highest_NQR_line_MHz": 2.68}, "O12": {"Vzz_1e21_V_per_m2": 14.3, "asymmetry": 0.03, "isotope": "17O", "quadrupole_coupling_size_MHz": 8.88, "highest_NQR_line_MHz": 2.66}}}, "structure": {"cell": {"a": 15.338, "b": 8.8, "c": 9.1, "beta": 125.23}, "sites": [["Nb", "4a", 0, 0.233, 0], ["Nb", "4a", 0.2248, 0.2521, 0.6648], ["Si", "4a", 0.1117, 0.0326, 0.8315], ["Si", "4a", 0.2487, 0.3897, 0.3346], ["S", "4a", 0.4676, 0.1054, 0.8338], ["O", "4a", 0.0338, 0.1399, 0.8559], ["O", "4a", 0.031, 0.0678, 0.1514], ["O", "4a", 0.0646, 0.3324, 0.4955], ["O", "4a", 0.1374, 0.3239, 0.1627], ["O", "4a", 0.1803, 0.0788, 0.5012], ["O", "4a", 0.1839, 0.1389, 0.7979], ["O", "4a", 0.2534, 0.3614, 0.5148], ["O", "4a", 0.2533, 0.4292, 0.8053], ["O", "4a", 0.3495, 0.3054, 0.3564], ["O", "4a", 0.3775, 0.18, 0.8263], ["O", "4a", 0.4591, 0.0585, 0.3513], ["O", "4a", 0.4604, 0.1354, 0.6701]], "relaxed_in": "r²SCAN", "starting_structure": "a calculated one from the Materials Project"}, "ground_state": {"method": "r²SCAN", "program": "dft", "energy_above_hull_meV_per_atom": 0, "magnetic_order": "none"}, "notes_on_the_results": {"notes": ["By Löwdin's projections, Nb1's d orbitals hold 2.93 electrons, and dxy + dx²−y² − (dxz + dyz)/2 − dz² is −0.08, with z along the axis of Vzz; Nb2's d orbitals hold 2.91 electrons, and dxy + dx²−y² − (dxz + dyz)/2 − dz² is +0.14, with z along the axis of Vzz. These counts move charge from anions to cations, so they compare only between sites with like neighbours, and to about 0.03 electron. A positive imbalance makes Vzz more positive, but uneven p orbitals, which aren't counted, often outweigh it."]}, "run_times": {"this_property": ["r²SCAN single point with electric field gradients (34 atoms, 72 k-points): 20 s on 16 vCPUs (AMD EPYC).", "r²SCAN single point (34 atoms, 72 k-points): 33 s on 16 vCPUs (AMD EPYC).", "Together these used 14 vCPU-minutes."]}}